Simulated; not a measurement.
{"material": "amorphous Si₇₀Ba₂₀La₁₀ oxynitride with 16% N", "nominal_atomic_percent": {"Ba": 7.63, "La": 3.82, "N": 9.89, "O": 51.94, "Si": 26.71}, "how_its_cells_were_made": "The learned potential PET-MAD-S 1.6 cooled 6 melts of about 101 atoms (starting temperature 3900 to 4200 K) at 86 to 92 K/ps, with its pressure corrected to DFT's, to 45% of their starting temperature, and then to 300 K in a few ps. VASP, in r²SCAN+rVV10 without spin, then relaxed each glass's atoms and volume at 0 K. Springs kept the hot anions from pairing. So fast a quench leaves more disorder than a real glass has, and the composition may really crystallise or unmix.", "cells": 6, "density": {"method": "The volume that VASP's r²SCAN+rVV10 gave after the learned potential's quench.", "known_error": "It was 4% from the measured density (root mean square) in 45 oxide glasses and dense films.", "g_per_cm3": 3.76}, "thermal_conductivity": {"method": "Calculated by the harmonic theory of Allen and Feldman, in r²SCAN+rVV10 without spin, by our plane-wave PAW DFT code. That relaxed each cell's atoms again at its volume, to 0.003 eV/Å, and found its force constants by perturbation theory, at 500 eV and Γ. They were interpolated to 4×4×4 wavevectors, with the long-ranged forces of the Born charges. A mode's diffusivity sums its couplings to the others by the heat flux, and we gave that sum's delta function a Gaussian's standard deviation of 1.3 to 1.4 meV, which is four spacings of the lower half of the modes. The modes have Bose–Einstein statistics, and the structure is frozen at every temperature. Anharmonicity, the long free paths of sound waves, any electrons' heat and a film's interfaces are left out.", "known_error": "It usually reads low, and it failed its check on films. For about 55 bulk oxide glasses at room temperature, it gave a median 0.8 of the measured value, and 0.65 to 1.1 for eight in ten. About a quarter of those were measured as diffusivities, which we multiplied by our own heat capacities. For 19 oxide and nitride films the median was 0.8 too, but that range was 0.5 to 1.6, and it predicted the changes between one laboratory's films no better than assuming none. In–Zn and In–Ga–Zn oxides read 0.45 to 0.75, and no oxide of Hf or Zr could be checked. Other temperatures are nearly unchecked, and the cold values can be much lower still, as Si₃N₄'s was at 100 K.", "numerical_tests": "In tests on three to fourteen oxide cells each, other k-points, a higher cutoff or HSE06 moved the value at 300 K by under 2%. Twice the atoms moved Al₂O₃'s by 2%, and SiO₂'s by −1 ± 8%. VASP's force constants, with our own sum, agreed within 3% in two cells.", "cautions": ["Some of these results are doubtful; see the notes after them."], "at_300_k_w_per_m_k": 0.667, "its_standard_error_over_the_cells": 0.01, "by_cell_at_300_k_w_per_m_k": {"1": 0.685, "2": 0.705, "3": 0.679, "4": 0.604, "5": 0.672, "6": 0.653}, "thermal_diffusivity_at_300_k_mm2_per_s": 0.361, "by_temperature_w_per_m_k": {"100 K": 0.351, "150 K": 0.471, "200 K": 0.557, "250 K": 0.619, "300 K": 0.667, "400 K": 0.731, "500 K": 0.771, "600 K": 0.798}, "notes_on_the_results": {"cautions": ["In cell 6, some interpolated modes away from Γ are imaginary, and are left out."]}}, "minimum_thermal_conductivity": {"method": "Cahill and Pohl's formula, for comparison, with the speeds of sound from Voigt's averages of VASP's r²SCAN+rVV10 elastic constants. For those a learned potential proposed how the ions follow a strain.", "known_error": "For about 75 oxides and nitrides, the value at 300 K was a median 1.0 times the measured one, and 0.7 to 1.6 for eight in ten. Such cells' Young's moduli average about a fifth under the measured ones, so the speeds are probably a tenth low.", "longitudinal_and_transverse_speeds_km_per_s": [5.22, 2.84], "at_300_k_w_per_m_k": 0.91, "at_high_temperature_w_per_m_k": 1.0}, "thermodynamics": {"method": "Our harmonic sums over the same r²SCAN+rVV10 modes of our DFT code, at constant volume.", "known_error": "They weren't checked against measurements. They leave out anharmonicity, expansion, the glass transition and the configurational entropy.", "heat_capacity_j_per_g_k": {"100 K": 0.206, "150 K": 0.3, "200 K": 0.376, "250 K": 0.439, "300 K": 0.491, "400 K": 0.568, "500 K": 0.619, "600 K": 0.652}, "vibrational_entropy_at_300_k_j_per_k_and_mole_of_atoms": 17.6, "zero_point_energy_mev_per_atom": 90.4}, "vibrations": {"method": "Our sums over the same harmonic r²SCAN+rVV10 modes and Allen–Feldman diffusivities of our DFT code, with the cells pooled. A participation ratio is 1 where all atoms share a mode's energy equally.", "known_error": "They weren't checked against measurements. In four cells of various glasses, VASP's wavenumbers agreed within about 5 cm⁻¹ (root mean square). So small a cell describes the lowest band poorly, and overstates a localised mode's participation ratio.", "columns": ["per cent of the modes", "their mean diffusivity in mm²/s", "per cent of the conductivity at 300 K", "their mean participation ratio at Γ", "per cent of the infrared intensity at Γ, by the Born charges of every cell"], "by_wavenumber_per_cm": {"0 to 100": [10.4, 0.538, 23.5, 0.15, 0.9], "100 to 200": [14.5, 0.446, 26.5, 0.36, 3.8], "200 to 300": [12.0, 0.364, 16.5, 0.42, 3.0], "300 to 400": [12.0, 0.325, 13.2, 0.42, 4.7], "400 to 500": [11.7, 0.31, 10.7, 0.43, 10.3], "500 to 600": [6.0, 0.211, 3.2, 0.33, 4.0], "600 to 700": [5.0, 0.194, 1.9, 0.27, 3.2], "700 to 800": [5.6, 0.154, 1.4, 0.21, 7.4], "800 to 900": [4.6, 0.095, 0.5, 0.11, 13.6], "900 to 1000": [7.4, 0.159, 1.1, 0.16, 23.3], "1000 to 1100": [7.0, 0.213, 1.1, 0.16, 17.5], "1100 to 1200": [3.1, 0.185, 0.3, 0.09, 6.4], "1200 to 1300": [0.6, 0.084, 0.0, 0.02, 1.9]}}, "dielectric_response": {"method": "Perturbation theory in r²SCAN+rVV10 by our DFT code, on a shifted 2×2×2 mesh, with the ions' part from the harmonic modes at Γ. One soft mode can dominate that part in a cell, so these are medians over every cell.", "known_error": "These weren't themselves checked against measurements. In 356 oxide cells both constants were a median 2% above those of a method in VASP, whose static constant erred by about 25% against measured oxides. That one was 1.6 to 1.8 times too high for five of nine films with much La or Zr, and only 0.4 to 0.6 of the four highest measured constants, those of Nb₂O₅, SrTa₂O₆, LaLuO₃ and a bismuth borate.", "electronic_dielectric_constant": 2.95, "static_dielectric_constant": 9.88, "mean_born_charges_e": {"Ba": 2.68, "La": 3.88, "N": -2.21, "O": -1.89, "Si": 3.19}}, "run_times": ["r²SCAN+rVV10 relaxation, perturbation theory with a field and Allen–Feldman sums in our DFT code, 6 runs (100 to 102 atoms): 520 to 668 s each on 16 vCPUs (AMD EPYC)."]}